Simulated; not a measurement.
{"formula": "Ir2Ga9", "space_group": "P2_1/c", "property": "orbital make-up of the electronic states", "method": {"name": "r²SCAN, with Löwdin's projections of the states", "program": "our DFT code", "known_error": "In our tests on 61 crystals, our DFT code and VASP agreed within 0.05 eV on a centre and 1 point on a share nine times in ten, but another choice of orbitals often changes a share by 10 to 60% of itself, and typically moves a centre by 0.1 eV, or by 0.3 for an early metal's d and 0.7 for a metal's p."}, "notes": ["Our DFT code projects the states on free atoms' orbitals, made orthogonal by Löwdin's method, and our own script averages over energy, so counts and shares are approximate.", "A shell's centre is the mean energy of the middle 80% of its filled states, over all its element's atoms, and its marks are the means around their 10% and 90% points. Its count includes its share of the bonds, so a formally empty shell has one too.", "Energies are from the Fermi level, and states are counted down to −12 eV, or −17 for Ga 4s and Ga 4p. A shell may have gaps between its marks, so its centre is a mean and needn't be a level. Weight in a distant band can pull a mark far out, and the centre too.", "Densities of states are of both spins, and are converged to about 5%, except beside narrow peaks and in dips. Those at the Fermi level are averaged over about 0.1 eV, so beside a steep edge they take in its tail.", "The rest of the states lies in shells that aren't named, such as most elements' outer s, or in no orbital, as between the atoms. Most metals' empty p shells aren't projected on, so their neighbours' counts and shares take in part of that weight.", "These states are calculated without spin–orbit coupling, which would split Ir 5d."], "values": {"filled_shells": {"Ir 5d": {"electrons_per_atom": 8.0, "centre_eV": -3.62, "lower_mark_eV": -5.8, "upper_mark_eV": -1.6}, "Ga 4s": {"electrons_per_atom": 1.1, "centre_eV": -6.47, "lower_mark_eV": -10.5, "upper_mark_eV": -1.9}, "Ga 4p": {"electrons_per_atom": 2.0, "centre_eV": -4.35, "lower_mark_eV": -9.4, "upper_mark_eV": -0.9}}, "states_at_the_fermi_level_per_eV_per_atom": 0.2, "mean_states_per_eV_per_atom_in_ranges_from_the_fermi_level": {"−1.5 to 0 eV": 0.33, "−0.3 to 0 eV": 0.22, "0 to 0.3 eV": 0.17, "0 to 1.5 eV": 0.24}, "shares_at_the_fermi_level_percent": {"Ga 4p": 63, "Ga 4s": 17, "Ir 5d": 16, "the rest": 4}, "states_at_the_fermi_level_per_eV_per_atom_of_its_element": {"Ir 5d": 0.18, "Ga 4s": 0.043, "Ga 4p": 0.16}}, "structure": {"cell": {"a": 6.424, "b": 6.394, "c": 8.815, "beta": 93.1}, "sites": [["Ir", "4e", 0.2609, 0.1296, 0.8319], ["Ga", "2a", 0, 0, 0], ["Ga", "4e", 0.102, 0.7104, 0.2197], ["Ga", "4e", 0.2187, 0.1025, 0.5425], ["Ga", "4e", 0.39, 0.6939, 0.4976], ["Ga", "4e", 0.3953, 0.0037, 0.2724]], "relaxed_in": "r²SCAN", "starting_structure": "a calculated one from the Materials Project"}, "ground_state": {"method": "r²SCAN", "program": "our DFT code", "energy_above_hull_meV_per_atom": 1, "magnetic_order": "none"}, "notes_on_the_results": {"notes": ["Within 1.5 eV of the Fermi level the density of states, per eV and atom and averaged over about 0.1 eV, is highest (0.54) at the lower end of that range. Within 1.5 eV of the Fermi level it is lowest (0.15) at +0.25 eV."]}, "run_times": {"this_property": ["Our DFT code, r²SCAN single point with density of states (22 atoms, 144 k-points, 880-point k-mesh for the density of states): 1.7 min on 16 vCPUs (AMD EPYC)."]}}